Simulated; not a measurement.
{"formula": "MnNi2Cu", "space_group": "P4/mmm", "property": "Bader charges", "method": {"name": "r²SCAN, with Bader's analysis of the density", "program": "our DFT code", "known_error": "In our tests on over 100 crystals, our DFT code's and VASP's mean charges of an element differed by 0.01 e in the median, and by about 0.3 e at most, in perchlorates, where our DFT code's match a calculation with all the electrons."}, "notes": ["A Bader charge is not an oxidation state: in a salt it's usually smaller, and in an alloy it also counts how the atoms share the space.", "Our own script averages the atoms' charges, and gives any maximum of the density on a bond between two like atoms of a non-metal or metalloid to those atoms.", "Electrons between the atoms, as in an electride, count as an atom's unless the density has a maximum there.", "The remaining notes are on the crystal's structure and ground state.", "r²SCAN can give a metal moments that are too large, or that the real one lacks, and can choose the wrong order."], "caution": "The crystal's structure or ground state is in some doubt; see the notes after the results.", "structure": {"cell": {"a": 2.899, "c": 5.495}, "sites": [["Mn", "1a", 0, 0, 0], ["Ni", "2h", 0.5, 0.5, 0.2567], ["Cu", "1b", 0, 0, 0.5]], "relaxed_in": "r²SCAN", "starting_structure": "a calculated one from the Alexandria database"}, "values": {"mean_charges_e": {"Mn": 0.62, "Ni": -0.29, "Cu": -0.04}, "mean_basin_volumes_Å3": {"Mn": 10.6, "Ni": 12.2, "Cu": 11.2}}, "ground_state": {"method": "r²SCAN", "program": "our DFT code", "energy_above_hull_meV_per_atom": 68, "magnetic_order": "ferromagnetic"}, "notes_on_the_results": {"notes": ["The remaining notes are on the crystal's structure and ground state.", "The crystal's relaxation moved far from the starting structure.", "The crystal's relaxation began in space group Pmmm with 4 atoms in the primitive cell, and ended within 0.03 Å of the higher symmetry of space group P4/mmm.", "Another structure of this formula, one from Alexandria in space group P4/mmm too but with its atoms arranged differently, lies 27 meV per atom below the crystal."]}, "run_times": {"this_property": ["Our DFT code, r²SCAN single point with Bader charges (4 atoms, 4,560 k-points, spin-polarised): 71 s on 16 vCPUs (Intel Xeon)."]}}